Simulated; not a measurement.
{"formula": "MnCoIrGa", "space_group": "F-43m", "property": "relaxed structure and formation energy", "method": {"name": "r²SCAN", "program": "dft", "known_error": "On magnetic metals in our tests, it missed measured formation enthalpies by 0.08 eV per atom and volumes by 2% on average. Its competing phases and elements may have used any of our builds. Put on one zero, their energies agreed within 0.13 meV per atom in nine of ten, but about one magnetic run in fifty ended in another state."}, "notes": ["A learned potential took the relaxation's first steps, and DFT finished it. No distortion of lower symmetry was looked for, except any that an order of spins or orbitals brings, so the crystal may be unstable against one.", "The values with spin–orbit coupling rest on a further run, with no atom moved and the spins started along c. All the others leave it out.", "The hull is built from a list of measured and predicted phases of these elements, in the same method. Most of those were relaxed by a learned potential and then loosely by DFT, which in a few left the potential's cell as it was.", "In our tests the cohesive energies of 22 transition metals missed by 0.4 eV per atom on average, and a compound carries its elements' errors in proportion.", "The states at the Fermi level are averaged over about 0.1 eV.", "Our list of phases has no other structure of this formula, so none was compared.", "r²SCAN puts the magnetic metals Cr, Fe and Co too low in energy beside many of their compounds, so one that has been made can seem unstable, most of all where that element is among its competing phases. In our tests, the formation energies of CoSb, Co₂P, Zr₂Co, HfCo₂, FeGe, FeSi and Cr₃Si lay about 0.1 to 0.2 eV per atom above measured ones, but those of Pt's alloys with Cr or Fe (CrPt₃, FePt, FePt₃ and Fe₃Pt) lay about as far below.", "r²SCAN can give a metal moments that are too large, or that the real one lacks, and can choose the wrong order."], "caution": "Some of these results are doubtful; see the notes after them.", "values": {"formation_energy_eV_per_atom": -0.406, "energy_above_hull_meV_per_atom": 0, "cohesive_energy_eV_per_atom": 4.89, "band_gap_eV": 0.0, "states_at_fermi_level_per_eV_per_atom": 0.29, "unenhanced_sommerfeld_coefficient_mJ_per_K2_per_mol_of_atoms": 0.68, "density_g_per_cm3": 11.88, "volume_Å3_per_atom": 13.13, "magnetic_order": "antiferromagnetic", "kind_of_order_is_decided_in_this_method": true, "net_moment_μB_per_formula_unit": 0.0, "formation_energy_with_spin_orbit_eV_per_atom": -0.398, "band_gap_with_spin_orbit_eV": 0.0, "states_at_fermi_level_with_spin_orbit_per_eV_per_atom": 0.3, "dimensions_of_bonding": 3, "is_polar": false, "nearest_neighbours_Å": {"Co–Ga": 2.57, "Mn–Co": 2.57, "Mn–Ir": 2.57}, "neighbours": {"Mn": "4 Co at 2.57 Å, 4 Ir at 2.57 Å and 6 Ga at 2.97 Å", "Co": "4 Mn at 2.57 Å, 4 Ga at 2.57 Å and 6 Ir at 2.97 Å", "Ir": "4 Mn at 2.57 Å, 4 Ga at 2.57 Å and 6 Co at 2.97 Å", "Ga": "4 Co at 2.57 Å, 4 Ir at 2.57 Å and 6 Mn at 2.97 Å"}, "lowest_mixture_of_other_formulas": [{"formula": "Mn2Co3IrGa2", "space_group": "P-4m2", "share_of_atoms": 0.667, "formation_energy_eV_per_atom": -0.303, "structure_is_from": "OQMD"}, {"formula": "Ir2MnGa", "space_group": "Fm-3m", "share_of_atoms": 0.333, "formation_energy_eV_per_atom": -0.503, "structure_is_from": "the Materials Project"}], "energy_above_that_mixture_meV_per_atom": -37}, "structure": {"cell": {"a": 5.945}, "sites": [["Mn", "4a", 0, 0, 0], ["Co", "4c", 0.25, 0.25, 0.25], ["Ir", "4d", 0.75, 0.75, 0.75], ["Ga", "4b", 0.5, 0.5, 0.5]], "relaxed_in": "r²SCAN", "before_relaxation": {"source": "a calculated one from the Open Quantum Materials Database", "space_group": "F-43m", "cell": {"a": 5.922}, "sites": [["Mn", "4a", 0, 0, 0], ["Co", "4c", 0.25, 0.25, 0.25], ["Ir", "4d", 0.75, 0.75, 0.75], ["Ga", "4b", 0.5, 0.5, 0.5]]}}, "notes_on_the_results": {"notes": ["The formation energy is relative to antiferromagnetic δ-Mn (lower in r²SCAN than its usual form), ferromagnetic fcc Co (lower in r²SCAN than its usual form), fcc Ir and α-Ga.", "The relaxed crystal is itself among the listed phases, one from OQMD.", "In its magnetic order, a distortion strains the crystal by up to 0.5% and shifts atoms by up to 0.03 Å, which is averaged out in the structure that is given.", "Its electrons could fill whole bands, but these overlap the next by at least 1.36 eV."]}, "run_times": {"relaxation_and_ground_state": ["The learned potential PET-OMat, first guess at the structure, which DFT may not use (4 atoms): 11 s on 4 vCPUs (AMD EPYC).", "r²SCAN single point, 9 runs (spin-polarised): from 7 s (4 atoms, 6×6×6 k-mesh) to 41 s (16 atoms, 256 k-points, light settings) on 4 vCPUs (AMD EPYC), summing to 3.4 min.", "r²SCAN single point, 2 runs (16 atoms, 256 k-points, spin-polarised, light settings): 14 to 18 s each on 16 vCPUs (AMD EPYC).", "r²SCAN relaxation (4 atoms, 9×9×9 k-mesh, spin-polarised, 5 steps): 13 s on 4 vCPUs (AMD EPYC).", "r²SCAN relaxation, 3 runs (spin-polarised): from 10 s (8 atoms, 392 k-points, 5 steps) to 45 s (16 atoms, 256 k-points, 8 steps) on 16 vCPUs (AMD EPYC), summing to 68 s.", "r²SCAN single point with band energies (8 atoms, 864 k-points, bands at 213 k-points, spin-polarised): 24 s on 16 vCPUs (AMD EPYC).", "r²SCAN single point with density of states (8 atoms, 196 k-points, 1,568-point k-mesh for the density of states, spin-polarised): 18 s on 16 vCPUs (AMD EPYC).", "r²SCAN+SOC single point with density of states (8 atoms, 196 k-points, 1,568-point k-mesh for the density of states): 84 s on 16 vCPUs (AMD EPYC).", "Together these used 75 vCPU-minutes."]}}